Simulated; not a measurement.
{"formula": "USe2Cl2", "space_group": "C2/m", "property": "refractive index and optical absorption", "method": {"name": "r²SCAN+rVV10 by independent particles, moved to HSE06's gap, without excitons, local fields, phonons or spin–orbit coupling", "program": "dft", "known_error": "We have no test on magnets, and in our tests on 54 other crystals with direct gaps over 1.2 eV, it missed the refractive index measured below the gap by 3% on average."}, "notes": ["Spin–orbit coupling, which is left out, splits a partly filled f shell, and may change the gap and this spectrum markedly.", "The onsets share the error of HSE06's gap. We have no test on such magnets, and in our tests on four magnetic dioxides of actinides HSE06 missed the measured gap by 0.3 eV on average.", "The remaining notes are on the crystal's structure and ground state.", "A partly filled 5f shell has several states in r²SCAN, and a calculation can end in one that is up to 0.1 eV per atom above the lowest, with another gap and another ranking of the magnetic orders.", "The ground state's moments on uranium are the spins alone, without the orbital moments that spin–orbit coupling brings. The real moments on uranium, and their order, may be quite different, or they may vanish.", "r²SCAN puts the filled 5f levels of uranium too high and the empty ones too low, so the real gap may be much wider than r²SCAN's, as it was by 1.5 to 2 eV in our tests of three dioxides.", "r²SCAN+rVV10 can choose the wrong magnetic order, or give one to a crystal that really has none."], "caution": "Some of these results are doubtful; see the notes after them.", "values": {"refractive_index_at_long_wavelengths": 2.31, "electronic_permittivity": 5.34, "refractive_index_at_589_nm": 2.68, "refractive_index_at_589_nm_by_polarisation": {"at 41° from c": 2.49, "along b": 2.74, "at 19° from a": 2.79}, "birefringence_at_long_wavelengths": 0.195, "birefringence_at_589_nm": 0.306, "abbe_number": null, "onset_of_direct_absorption_at_1_per_μm_eV": 2.09, "onset_above_band_gap_eV": 0.07, "onset_of_direct_absorption_at_10_per_μm_eV": 2.46, "direct_absorption_at_589_nm_per_μm": 1.9, "efficiency_of_an_ideal_solar_cell_0.5_μm_thick_by_direct_absorption_percent": 19.5}, "structure": {"cell": {"a": 6.82, "b": 13.014, "c": 6.811, "beta": 112.08}, "sites": [["U", "4g", 0, 0.1487, 0], ["Se", "4i", 0.1419, 0, 0.3467], ["Se", "4i", 0.3461, 0, 0.1377], ["Cl", "8j", 0.2751, 0.2895, 0.2469]], "relaxed_in": "r²SCAN+rVV10", "starting_structure": "a calculated one from the Open Quantum Materials Database"}, "ground_state": {"method": "r²SCAN+rVV10", "program": "dft", "energy_above_hull_meV_per_atom": 0, "magnetic_order": "antiferromagnetic"}, "notes_on_the_results": {"notes": ["Every transition is moved up by 1.09 eV, which makes the least direct gap 2.09 eV, as in HSE06. The band gap in HSE06 is 2.01 eV, and without phonons nothing is absorbed between the two.", "The transition across r²SCAN+rVV10's least direct gap is forbidden or nearly so: its Kane energy 2|p|²/m is under 0.01 eV. No transition at that point up to 3.0 eV higher has a mean Kane energy of 1 eV.", "Some polarisation reaches 1 per μm at 2.09 eV, and at 2.33 eV all of them do, a spread of 0.25 eV. The first polarisation lies at 25° from a and the last at 5° from c, 47° apart.", "Up to 9 eV, the mean ε₂, smoothed by 0.1 eV, has peaks of 3.1 at 3.4 eV, 3.0 at 3.9 eV, 5.6 at 5.7 eV and 6.1 at 7.2 eV.", "Light of 589 nm lies above the direct gap, so the index there is the real part of a complex one, which we haven't tested and which can change fast with the wavelength. The mean index rises by 0.0225 from 656 to 486 nm, for an Abbe number of 74.2, which doesn't count, since the crystal absorbs at or near those wavelengths.", "Sunlight (AM1.5G) offers 14.3 mA/cm² above the band gap of 2.01 eV, of which a film 500 nm thick on a mirror, with no reflection at its front, absorbs 12.4 by direct transitions. With only the radiative loss of a perfect absorber with that gap, a film's efficiency would be 19.5%. That is as uncertain as the absorption near the edge.", "The shift exceeds the gap that it corrects, so the strength of the absorption near the edge is uncertain. Where that absorption is strong, the index is uncertain too, even at long wavelengths. In a magnet one shift for all transitions is crude, and those within an ion's own shell, which colour many such crystals, are missing. Local fields would lower the index and the absorption most for light polarised perpendicular to its layers. In our tests on four layered semiconductors, that index less the one within the layers was 0.2 to 0.6 too high, so a large birefringence may be half the real one, and a small one many times too small or of the wrong sign. With uranium, spin–orbit coupling could lower the edge by anything from almost nothing to about 1.2 eV, and no value from this spectrum is corrected for that. If p, d or f levels of uranium form a band edge, spin–orbit coupling mixes them, which can brighten a weak or forbidden transition, though not one that parity forbids, and can shrink the spread between polarisations. r²SCAN+rVV10 misplaces the f levels of uranium, so the transitions from or to them are unreliable."]}, "run_times": {"this_property": ["HSE06 single point with band energies (20 atoms, 12 k-points, bands at 6 k-points, spin-polarised): 17 min on 16 vCPUs (AMD EPYC).", "HSE06 single point with band energies (20 atoms, 12 k-points, bands at 6 k-points, spin-polarised): 4.8 min on 32 vCPUs (AMD EPYC).", "PBEsol+U single point, 2 runs (20 atoms, 9 k-points, spin-polarised): 12 to 31 s each on 4 vCPUs.", "PBEsol+U search for the lowest filling of the orbitals (20 atoms, 9 k-points, spin-polarised, light settings): 3.1 min on 4 vCPUs (Intel Xeon Platinum 8488C).", "r²SCAN+rVV10 single point with independent-particle optics, 2 runs (20 atoms, 80 k-points, spin-polarised): 4.6 min (1 k-point for the optics, 79 empty bands) and 57 min (148 empty bands, k·p interpolation between the k-points) on 16 vCPUs.", "Together these used 24 vCPU-hours."]}}